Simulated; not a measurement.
{"formula": "La2Pd3AuSn4", "space_group": "P-4m2", "property": "Mössbauer parameters", "of": {"nucleus": "197Au"}, "method": {"name": "r²SCAN", "program": "dft", "known_error": "Those of linear gold(I) were 11 to 38% too small, and those of square-planar gold(III) up to 1.9 mm/s off, most of all where the measured one is near zero."}, "notes": ["Spin–orbit coupling is left out, which can move the gradients at and beside Au and Sn. In our tests it moved some heavy elements' by next to nothing, and Bi's in Bi₂Se₃ by over half.", "The line was fitted to shifts from −1.47 to +2.45 mm/s, so one outside that range may be further off."], "structure": {"cell": {"a": 4.611, "c": 10.844}, "sites": [["La", "2g", 0, 0.5, 0.2441], ["Pd", "1a", 0, 0, 0], ["Pd", "2g", 0, 0.5, 0.6263], ["Au", "1b", 0.5, 0.5, 0], ["Sn", "1c", 0.5, 0.5, 0.5], ["Sn", "1d", 0, 0, 0.5], ["Sn", "2g", 0, 0.5, 0.8669]], "relaxed_in": "r²SCAN", "starting_structure": "a calculated one from the Alexandria database"}, "values": {"sites": {"Au": {"isomer_shift_mm_per_s": null, "quadrupole_splitting_mm_per_s": -0.72, "Vzz_1e21_V_per_m2": -6.77, "asymmetry": 0, "Vzz_axis": "along c"}}}, "ground_state": {"method": "r²SCAN", "program": "dft", "energy_above_hull_meV_per_atom": 0, "magnetic_order": "none"}, "notes_on_the_results": {"notes": ["The parameters are for atoms at rest. Velocities are for the γ ray of 77.3 keV. The splitting has the sign of eQVzz, for the ground level's tabulated quadrupole moment Q of +547 mb (Stone, IAEA, INDC(NDS)-0833, 2021).", "At Au the isomer shift comes out as +2.69 mm/s.", "By Löwdin's projections in the DFT code, Au's d orbitals hold 9.62 electrons, and dxy + dx²−y² − (dxz + dyz)/2 − dz² is +0.02, with z along the axis of Vzz. These counts move charge from anions to cations, so they compare only between sites with like neighbours, and to about 0.03 electron. A positive imbalance makes Vzz more positive, but uneven p orbitals, which aren't counted, often outweigh it.", "The isomer shift is against a source in Pt, from the density at the nucleus by a straight line that is fitted to the measured shifts of 12 sites. It misses those by nearly a fifth of their range, so the shift isn't given as a value."]}, "run_times": {"this_property": ["r²SCAN single point with electric field gradients (10 atoms, 1,690 k-points): 4.3 min on 4 vCPUs (Intel Xeon).", "r²SCAN single point with electric field gradients on a coarser k-mesh as a check (10 atoms, 784 k-points): 63 s on 4 vCPUs (Intel Xeon).", "r²SCAN single point (10 atoms, 384 k-points): 40 s on 4 vCPUs (AMD EPYC).", "Together these used 24 vCPU-minutes."]}}